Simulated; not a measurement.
{"formula": "RhV2Se4", "space_group": "C2/m", "property": "plasma frequency and Fermi velocity", "method": {"name": "r²SCAN", "program": "The DFT code and BoltzTraP2 26.3.1", "known_error": "In our tests on 28 metals, its plasma frequencies missed the measured ones by 13% in the median and were mostly too high, most of all in the magnets Fe and FeSn, at 1.7 and 2.6 times the measured."}, "notes": ["BoltzTraP2 interpolated the bands from 452 irreducible k-points. The sums over the Fermi surface are at 300 K, without spin–orbit coupling, averaged over magnetic domains. The plasma frequency is Drude's, unscreened. All electrons are taken to have one mean free path λ, which isn't calculated. Correlations that make electrons heavier are left out.", "These are the figures of the magnetic order that is given, and can change much with that order.", "The remaining notes are on the crystal's structure and ground state.", "Without a U, r²SCAN can turn an insulating sulfide or selenide with moments into a metal, as r²SCAN did GaV₄S₈ in our tests, though most such metals had no gap in HSE06 either.", "r²SCAN can give a metal moments that are too large, or that the real one lacks, and can choose the wrong order."], "caution": "The crystal's structure or ground state is in some doubt; see the notes after the results.", "structure": {"cell": {"a": 12.921, "b": 3.592, "c": 6.288, "beta": 116.13}, "sites": [["Rh", "2a", 0, 0, 0], ["V", "4i", 0.2613, 0, 0.3037], ["Se", "4i", 0.1099, 0, 0.4436], ["Se", "4i", 0.365, 0, 0.0223]], "relaxed_in": "r²SCAN", "starting_structure": "a calculated one, made by putting other elements into a structure from the Materials Project or the Crystallography Open Database and relaxing it with the learned potential PET-OMat"}, "values": {"plasma_frequency_eV": 1.58, "rms_fermi_velocity_1e5_m_per_s": 2.03, "resistivity_times_mean_free_path_1e-16_ohm_m2": 42.8, "lowest_plasma_frequency_eV": 1.41, "highest_plasma_frequency_eV": 1.69, "resistivity_times_mean_free_path_along_best_axis_1e-16_ohm_m2": 38.6, "resistivity_times_mean_free_path_along_worst_axis_1e-16_ohm_m2": 53.4}, "ground_state": {"method": "r²SCAN", "program": "dft", "energy_above_hull_meV_per_atom": 42, "magnetic_order": "antiferromagnetic"}, "notes_on_the_results": {"notes": ["The plasma frequency is 1.69 eV along b, 1.64 at 30° from [101] and 1.41 at 11° from [10−1], with a root mean square of 1.58. On their own k-mesh, these sums have 0.43 states per eV and atom at the Fermi level.", "The resistivity times λ is 38.6 × 10⁻¹⁶ Ω m² along b, 39.5 at 28° from the normal to the ab plane and 53.4 at 8° from [10−1], with a harmonic mean of 42.8.", "The remaining notes are on the crystal's structure and ground state.", "In its magnetic order, a distortion strains the crystal by up to 0.3% and shifts atoms by up to 0.04 Å, which is averaged out in the structure that is given."]}, "run_times": {"this_property": ["r²SCAN single point with band energies, 3 runs (14 atoms, 336 k-points, spin-polarised): from 51 s (bands at 320 k-points) to 67 s (bands at 452 k-points) on 16 vCPUs (AMD EPYC), summing to 2.9 min.", "BoltzTraP2, band interpolation and Boltzmann transport, 2 runs (14 atoms, 12 bands): 4 s (170 irreducible k-points) and 4 s (452 irreducible k-points) on 4 vCPUs (AMD EPYC).", "Together these used 47 vCPU-minutes."]}}